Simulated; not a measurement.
{"formula": "Ta3NbGe2C2", "space_group": "P3m1", "property": "orbital make-up of the electronic states", "method": {"name": "r²SCAN, with Löwdin's projections of the states", "program": "our DFT code", "known_error": "In our tests on 61 crystals, our DFT code and VASP agreed within 0.05 eV on a centre and 1 point on a share nine times in ten, but another choice of orbitals often changes a share by 10 to 60% of itself, and typically moves a centre by 0.1 eV, or by 0.3 for an early metal's d and 0.7 for a metal's p."}, "notes": ["Our DFT code projects the states on free atoms' orbitals, made orthogonal by Löwdin's method, and our own script averages over energy, so counts and shares are approximate.", "A shell's centre is the mean energy of the middle 80% of its filled states, over all its element's atoms, and its marks are the means around their 10% and 90% points. Its count includes its share of the bonds, so a formally empty shell has one too.", "Energies are from the Fermi level, and states are counted down to −17 eV. A shell may have gaps between its marks, so its centre is a mean and needn't be a level. Weight in a distant band can pull a mark far out, and the centre too.", "Densities of states are of both spins, and are converged to about 5%, except beside narrow peaks and in dips. Those at the Fermi level are averaged over about 0.1 eV, so beside a steep edge they take in its tail.", "The rest of the states lies in shells that aren't named, such as most elements' outer s, or in no orbital, as between the atoms. Most metals' empty p shells aren't projected on, so their neighbours' counts and shares take in part of that weight.", "These states are calculated without spin–orbit coupling, which would split Ta 5d."], "structure": {"cell": {"a": 3.258, "c": 12.349}, "sites": [["Ta", "1a", 0, 0, 0], ["Ta", "1a", 0, 0, 0.3119], ["Ta", "1b", "1/3", "2/3", 0.4986], ["Nb", "1b", "1/3", "2/3", 0.8124], ["Ge", "1a", 0, 0, 0.6555], ["Ge", "1b", "1/3", "2/3", 0.156], ["C", "1c", "2/3", "1/3", 0.4052], ["C", "1c", "2/3", "1/3", 0.908]], "relaxed_in": "r²SCAN", "starting_structure": "a calculated one, made by putting other elements into a structure from the Materials Project or the Crystallography Open Database and relaxing it with the learned potential PET-OMat"}, "values": {"filled_shells": {"Ta 5d": {"electrons_per_atom": 3.9, "centre_eV": -3.74, "lower_mark_eV": null, "upper_mark_eV": -0.8}, "Nb 4d": {"electrons_per_atom": 4.2, "centre_eV": -3.45, "lower_mark_eV": null, "upper_mark_eV": -0.7}, "Ge 4s": {"electrons_per_atom": 1.4, "centre_eV": -9.24, "lower_mark_eV": -10.9, "upper_mark_eV": -5.4}, "Ge 4p": {"electrons_per_atom": 2.9, "centre_eV": -3.46, "lower_mark_eV": -7.1, "upper_mark_eV": -1.0}, "C 2p": {"electrons_per_atom": 3.2, "centre_eV": -5.06, "lower_mark_eV": -6.7, "upper_mark_eV": -3.3}}, "states_at_the_fermi_level_per_eV_per_atom": 0.3, "mean_states_per_eV_per_atom_in_ranges_from_the_fermi_level": {"−1.5 to 0 eV": 0.38, "−0.3 to 0 eV": 0.27, "0 to 0.3 eV": 0.32, "0 to 1.5 eV": 0.38}, "shares_at_the_fermi_level_percent": {"Ta 5d": 48, "Nb 4d": 20, "Ge 4p": 20, "C 2p": 7, "Ge 4s": 2, "the rest": 3}, "states_at_the_fermi_level_per_eV_per_atom_of_its_element": {"Ta 5d": 0.38, "Nb 4d": 0.48, "Ge 4s": 0.024, "Ge 4p": 0.24, "C 2p": 0.085}}, "ground_state": {"method": "r²SCAN", "program": "our DFT code", "energy_above_hull_meV_per_atom": 18, "magnetic_order": "none"}, "notes_on_the_results": {"notes": ["Part of Ta 5d lies far down, among the s bands, which pull its lower mark down to −9.0 eV, so that isn't given as a value.", "Part of Nb 4d lies far down, among the s bands, which pull its lower mark down to −8.4 eV, so that isn't given as a value.", "Within 1.5 eV of the Fermi level the density of states, per eV and atom and averaged over about 0.1 eV, is highest (0.59) at −0.75 eV. It stays above half of that from −1.33 to −0.33 eV. Within 1.5 eV of the Fermi level it is lowest (0.26) at −0.20 eV."]}, "run_times": {"this_property": ["Our DFT code, r²SCAN single point with density of states (8 atoms, 507 k-points, 3,174-point k-mesh for the density of states): 22 s on 16 vCPUs (AMD EPYC)."]}}